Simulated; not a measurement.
{"material": "amorphous C₅₇H₄₃ at 1.752 g/cm³", "nominal_atomic_percent": {"C": 57.0, "H": 43.0}, "how_its_cells_were_made": "Learned potentials (NEPs) cooled 6 melts of about 144 atoms (starting temperature 4000 K) at 8.8 K/ps, at the stated density. Of several coolings of each, the amorphous one of lowest energy was annealed by the learned potential PET-MAD. The amorphous ones were 6 from NEP89. VASP, in r²SCAN+rVV10 without spin, then relaxed each glass's atoms at 0 K. Springs hindered gas molecules from forming while it was hot. The density is an input. So fast a quench leaves far more dangling bonds than a real film has, and the composition may really crystallise or unmix.", "cell": "Number 6 of 6. One cell's values scatter about the glass's.", "atoms_in_the_cell": {"C": 82, "H": 62}, "structure": {"method": "A learned potential's quench, last relaxed in r²SCAN+rVV10 by our DFT code.", "cubic_cell_side_angstrom": 9.976, "positions_angstrom": {"C": [[2.93, 4.24, 0.8], [0.38, 6.27, 1.59], [9.92, 2.48, 9.56], [7.73, 3.22, 0.26], [6.42, 2.94, 0.46], [1.32, 7.38, 3.5], [4.71, 0.95, 6.21], [4.36, 3.11, 4.23], [7.62, 2.64, 4.71], [2.7, 9.48, 6.32], [9.72, 3.94, 1.59], [6.67, 0.03, 5.16], [6.76, 5.21, 6.41], [5.33, 7.41, 8.4], [0.83, 9.81, 7.88], [8.69, 0.56, 1.87], [6.67, 0.74, 9.49], [0.05, 5.17, 2.37], [5.4, 3.51, 5.23], [5.93, 1.63, 0.18], [1.83, 4.18, 9.76], [1.55, 3.38, 7.3], [9.88, 7.09, 5.5], [3.12, 5.17, 4.75], [7.11, 4.86, 7.84], [4.18, 8.17, 2.48], [0.07, 9.93, 1.6], [1.26, 1.5, 4.42], [0.98, 2.6, 3.44], [6.35, 9.3, 9.65], [9.82, 2.73, 2.64], [7.61, 9.45, 1.98], [8.85, 1.65, 2.89], [8.28, 1.5, 4.16], [6.45, 2.48, 5.4], [3.24, 3.85, 4.06], [8.95, 6.51, 7.66], [2.28, 0.01, 7.6], [2.06, 4.45, 8.31], [9.83, 7.51, 8.19], [0.31, 6.68, 4.21], [0.35, 8.5, 7.4], [3.54, 4.59, 8.09], [2.07, 7.92, 1.15], [5.96, 1.16, 5.69], [8.35, 4.37, 0.93], [5.44, 3.91, 0.99], [3.19, 8.82, 1.51], [2.2, 3.36, 3.1], [0.48, 3.76, 0.16], [3.63, 8.33, 3.89], [4.28, 3.89, 0.26], [4.41, 5.74, 5.4], [7.33, 8.68, 0.68], [2.3, 8.16, 4.26], [4.53, 6.82, 1.95], [4.24, 3.46, 8.82], [4.65, 1.94, 3.33], [5.5, 4.75, 5.72], [7.65, 5.92, 5.66], [9.86, 5.43, 3.69], [4.53, 8.93, 4.83], [3.98, 9.77, 5.85], [7.94, 0.22, 4.64], [5.76, 4.65, 2.16], [3.09, 0.46, 8.57], [5.38, 5.94, 2.54], [8.81, 6.52, 6.22], [8.59, 2.3, 9.52], [0.17, 3.56, 6.74], [0.39, 7.31, 9.48], [7.92, 1.16, 8.79], [2.42, 3.24, 1.77], [8.25, 5.64, 8.46], [6.3, 8.56, 8.32], [8.48, 5.68, 0.01], [0.66, 8.13, 6.08], [1.88, 8.6, 5.56], [1.65, 7.84, 9.83], [5.91, 8.89, 4.74], [9.75, 6.43, 0.36], [1.33, 7.19, 2.11]], "H": [[2.84, 5.86, 3.96], [8.26, 8.46, 0.17], [0.62, 9.93, 8.94], [4.19, 1.76, 6.71], [4.09, 6.57, 0.99], [7.92, 8.68, 2.69], [8.5, 9.34, 4.29], [9.95, 9.13, 0.88], [5.36, 9.24, 0.13], [0.49, 9.52, 2.52], [2.28, 5.2, 5.45], [1.69, 2.39, 7.71], [7.33, 3.78, 7.87], [7.29, 8.22, 8.02], [5.22, 3.24, 8.41], [1.85, 0.74, 3.9], [5.72, 1.78, 3.22], [6.24, 4.96, 8.48], [8.43, 1.11, 0.98], [5.38, 6.8, 7.5], [9.93, 4.44, 9.45], [0.63, 1.79, 9.12], [1.91, 1.88, 5.2], [4.3, 7.78, 8.51], [5.0, 1.33, 0.64], [6.69, 9.89, 2.36], [9.37, 3.55, 7.5], [6.39, 8.16, 4.1], [7.69, 4.69, 1.73], [9.48, 4.69, 4.38], [4.17, 0.5, 8.48], [7.47, 6.07, 4.6], [4.11, 6.29, 6.3], [9.9, 2.77, 6.02], [3.75, 4.51, 7.04], [5.87, 6.27, 3.44], [0.41, 1.0, 4.86], [0.77, 0.7, 1.21], [2.25, 3.42, 6.46], [2.67, 0.75, 9.53], [6.9, 7.72, 0.98], [2.94, 5.21, 1.32], [5.08, 8.8, 2.47], [3.7, 9.08, 0.59], [5.96, 9.24, 7.54], [0.1, 4.52, 6.22], [6.42, 4.14, 2.85], [3.91, 5.55, 8.45], [1.55, 5.4, 8.05], [7.63, 6.26, 0.38], [4.26, 2.14, 2.34], [3.63, 2.55, 8.69], [1.88, 2.43, 1.29], [8.58, 0.31, 8.66], [2.81, 9.76, 1.93], [7.66, 1.5, 7.77], [4.2, 1.01, 3.67], [2.25, 8.32, 9.07], [5.54, 6.76, 9.26], [0.26, 0.6, 7.32], [4.81, 6.52, 4.77], [7.85, 3.61, 4.28]]}}, "density": {"method": "It's an input.", "g_per_cm3": 1.75}, "pressure": {"method": "The static pressure at that density, in r²SCAN+rVV10 by our DFT code.", "known_error": "It was within 1.5 GPa of VASP's in 19 films. It depends on the quench, and isn't a prediction of a deposited film's stress.", "gpa": 5.8}, "thermal_conductivity": {"method": "Calculated by the harmonic theory of Allen and Feldman, in r²SCAN+rVV10 without spin, by our plane-wave PAW DFT code. That relaxed the cell's atoms again at its volume, to 0.003 eV/Å, and found its force constants by perturbation theory, at 500 eV and the k-point (¼, ¼, ¼). They were interpolated to 4×4×4 wavevectors. The long-ranged forces of the Born charges are left out in this cell, where the filled and empty levels at that k-point, which may be a defect's, lie within 0.5 eV, and the levels there are smeared by 0.05 eV. A mode's diffusivity sums its couplings to the others by the heat flux, and we gave that sum's delta function a Gaussian's standard deviation of 2.5 meV, which is four spacings of the lower half of the modes. The modes have Bose–Einstein statistics, and the structure is frozen at every temperature. Anharmonicity, the long free paths of sound waves, any electrons' heat and a film's interfaces are left out.", "known_error": "It failed its check, and can read far too low. For 17 films of silicon nitride, silicon and carbon at room temperature, it gave a median 0.7 of the measured value, and 0.4 to 1.0 for eight in ten. It told them apart no better than one constant does. Hydrogenated silicon came out at a third of the measured value, and a bulk diamond-like carbon at under a tenth. Three carbon films read 0.8 to 1.5 at room temperature, and 0.4 to 0.9 at 100 K.", "at_300_k_w_per_m_k": 0.882, "along_x_y_and_z_at_300_k_w_per_m_k": [1.0, 0.675, 0.968], "by_temperature_w_per_m_k": {"100 K": 0.339, "150 K": 0.512, "200 K": 0.658, "250 K": 0.78, "300 K": 0.882, "400 K": 1.04, "500 K": 1.14, "600 K": 1.22}}, "run_times": ["r²SCAN+rVV10 relaxation, perturbation theory and Allen–Feldman sums in our DFT code (144 atoms): 566 s on 16 vCPUs (AMD EPYC)."]}